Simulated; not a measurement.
{"material": "amorphous Ge₃₉Se₆₁", "family": "infrared chalcogenide glasses", "design": {"base": "Ge", "second": "Se", "second_percent": 61, "third": null, "third_percent": 0, "fourth": null, "fourth_percent": 0}, "nominal_atomic_percent": {"Ge": 39.0, "Se": 61.0}, "method": "One cell of this glass, which learned potentials quenched from the melt and DFT then relaxed. One cell's values scatter about the glass's. The melts were cooled under a load, which was chosen to bring six trial glasses near their measured densities. So fast a quench leaves more disorder than a real glass has, and the composition may really crystallise or unmix. VASP then calculated the cells in r²SCAN+rVV10 at one k-point, without spin. A cell counts as relaxed if no force is over 0.15 eV/Å. A learned potential proposes how the ions follow a strain or a field, and directions in which it slides are pinned. That can leave one cell's modulus a fifth too high. The moduli are Voigt's averages, an upper bound. Neighbours are counted within 0.4 Å of the sum of their covalent radii but not across four-membered rings, and their means are over the atoms. The mean bond length averages each kind of bond's median. The formation energy is from the elements' crystals and molecules, whose runs had their own cutoff and k-meshes, with no correction. The electrons' responses are plain r²SCAN's. The spectrum is of independent electrons on a finer mesh, with the empty bands raised by HSE06's shift. Tauc's line is fitted where α is 100,000 to 400,000 per cm. The index is at 1550 nm, from that spectrum alone. The index leaves out the defects' absorption, below the Tauc gap or under 0.25 eV in r²SCAN. A nearly gapless cell's index can be a fifth from the others'.", "check_against_measurements": {"summary": "Against measurements on chalcogenide films and glasses, this method's mean error, and its root-mean-square error in a change, were: density 3% low and 4% (32 cases, and 1 with no value); Young's modulus 14% low and 20% (32 cases); index 7% high and 11% (18 cases); dielectric constant κ 4% high and 24% (8 cases, and 2 with no value); Tauc gap 22% low and 29% (27 cases). Over amorphous materials of all sorts, they were 1% high and 2% for 50 bond lengths, and 1% high and 13% for 53 coordination numbers. Between like materials the Tauc gap did no better than predicting no change. There were too few cases to judge dielectric constant κ. No formation energy or thermal conductivity was compared.", "properties": {"density": {"bar": "met", "least_change_taken_as_resolved": "10%"}, "Young's modulus": {"bar": "missed, with an error in a change of 20%, against a bar of 13% and 44% for predicting no change", "least_change_taken_as_resolved": "22%"}, "refractive index": {"bar": "missed, with an error in a change of 11%, against a bar of 3.5% and 22% for predicting no change", "least_change_taken_as_resolved": "13%"}, "mean bond length": {"bar": "missed, with an error in a change of 2.7% among films, against a bar of 2% and 22% for predicting no change", "least_change_taken_as_resolved": "4%"}, "mean coordination number": {"bar": "missed, with an error in a change of 13% (15% among films), against a bar of 10% and 69% for predicting no change", "least_change_taken_as_resolved": "17%"}}, "failed": {"Tauc gap, between like materials": "an error in a change of 29%, against a bar of 9% and 24% for predicting no change"}}, "atoms_in_the_cell": {"Ge": 39, "Se": 61}, "density_g_per_cm3": 4.567, "youngs_modulus_gpa": 21.254, "mean_coordination": 2.72, "mean_bond_length_angstrom": 2.404, "formation_energy_ev_per_atom": -0.176, "static_dielectric_constant": 15.287, "refractive_index": 2.905, "tauc_gap_ev": 1.163, "bulk_modulus_gpa": 18.19, "shear_modulus_gpa": 8.141, "electronic_dielectric_constant": 7.934, "hse06_gap_between_levels_at_gamma_ev": 1.246, "failures": [], "structure_from_the_learned_potential": {"cubic_cell_side_angstrom": 13.979, "positions_angstrom": {"Ge": [[12.997, 13.375, 10.991], [9.4, 0.756, 11.311], [13.209, 0.332, 4.475], [5.876, 8.053, 5.756], [12.328, 4.552, 7.408], [12.753, 6.562, 0.521], [4.072, 6.236, 12.328], [0.626, 1.866, 2.141], [9.405, 13.624, 2.392], [4.0, 4.986, 5.971], [0.611, 10.418, 10.399], [2.928, 9.692, 4.481], [13.488, 10.678, 3.299], [8.785, 11.951, 10.256], [10.738, 8.196, 2.115], [9.394, 1.916, 5.655], [8.218, 10.467, 8.237], [7.442, 7.294, 13.398], [13.132, 7.361, 9.286], [3.814, 8.944, 13.755], [7.732, 2.714, 2.102], [3.459, 11.584, 1.485], [6.927, 3.668, 12.69], [10.689, 8.352, 6.898], [0.918, 4.619, 13.414], [0.683, 3.851, 8.08], [4.401, 11.246, 7.4], [8.992, 8.692, 11.126], [6.216, 2.425, 7.517], [2.77, 12.45, 12.246], [4.398, 13.788, 9.163], [0.536, 7.164, 6.164], [9.472, 10.753, 3.773], [7.504, 4.961, 5.486], [8.549, 11.055, 0.527], [5.78, 0.459, 0.333], [0.689, 3.288, 5.035], [0.684, 12.298, 7.605], [0.466, 1.004, 9.87]], "Se": [[1.879, 10.026, 0.623], [8.477, 8.901, 2.061], [1.075, 6.339, 1.066], [9.802, 13.82, 9.158], [3.972, 13.516, 6.815], [10.009, 10.867, 6.809], [2.688, 9.72, 6.845], [8.09, 7.253, 5.29], [11.541, 9.16, 4.158], [4.395, 6.808, 0.65], [6.935, 9.349, 12.012], [13.291, 11.973, 5.473], [13.024, 9.044, 7.601], [9.661, 6.812, 12.269], [7.657, 4.3, 7.745], [4.764, 8.374, 3.702], [13.21, 3.508, 3.029], [2.752, 0.633, 10.787], [2.214, 1.646, 3.885], [0.954, 8.672, 3.754], [12.654, 5.029, 12.706], [5.727, 1.673, 2.547], [11.018, 2.445, 7.277], [10.4, 0.014, 4.561], [9.501, 1.558, 1.026], [11.074, 5.893, 2.071], [13.836, 3.177, 10.35], [0.422, 0.778, 7.561], [7.722, 13.167, 12.063], [5.022, 2.392, 12.877], [4.764, 6.767, 7.398], [6.206, 1.28, 9.589], [5.394, 10.609, 0.464], [3.884, 3.039, 7.344], [12.691, 11.742, 9.267], [4.786, 11.487, 9.721], [8.873, 3.099, 11.332], [12.4, 5.883, 5.467], [1.452, 2.375, 13.947], [7.387, 12.415, 2.433], [6.25, 5.664, 11.441], [11.455, 0.429, 12.5], [7.216, 0.969, 5.915], [11.272, 5.907, 9.155], [1.17, 6.243, 8.652], [0.271, 12.003, 12.505], [9.106, 3.776, 4.043], [3.175, 11.955, 3.806], [10.437, 10.548, 11.276], [13.478, 13.771, 2.059], [7.631, 4.671, 0.794], [3.173, 13.737, 0.509], [6.446, 10.406, 6.362], [2.457, 4.716, 11.574], [10.779, 11.867, 1.62], [13.36, 8.48, 11.326], [5.562, 4.601, 4.247], [3.495, 8.403, 11.487], [12.201, 8.902, 0.402], [2.121, 5.406, 4.646], [8.454, 8.163, 8.834]]}}, "structure_relaxed_by_dft": {"cubic_cell_side_angstrom": 14.064, "positions_angstrom": {"Ge": [[13.071, 13.407, 11.165], [9.651, 0.847, 11.592], [13.435, 0.311, 4.403], [5.705, 8.133, 5.662], [12.389, 4.628, 7.439], [13.02, 6.536, 0.609], [4.318, 6.169, 12.331], [0.639, 1.855, 2.044], [9.161, 13.706, 2.732], [3.888, 5.051, 6.122], [0.522, 10.387, 10.347], [2.771, 9.624, 4.354], [13.384, 10.62, 3.169], [9.288, 12.119, 10.346], [10.84, 8.222, 2.059], [9.414, 2.108, 5.669], [8.167, 10.894, 8.358], [7.803, 7.385, 13.505], [13.119, 7.398, 9.338], [4.026, 8.896, 13.819], [7.647, 2.811, 2.162], [3.518, 11.554, 1.398], [7.038, 3.639, 12.797], [10.624, 8.805, 6.881], [1.096, 4.611, 13.472], [0.642, 3.877, 8.164], [4.317, 11.282, 7.2], [9.504, 8.949, 11.366], [6.212, 2.492, 7.573], [2.916, 12.507, 12.196], [4.39, 13.818, 9.082], [0.51, 7.2, 6.166], [8.993, 10.696, 3.725], [7.402, 5.066, 5.516], [8.662, 11.186, 13.903], [5.956, 0.355, 0.501], [0.534, 3.121, 5.051], [0.419, 12.248, 7.619], [0.375, 0.949, 9.917]], "Se": [[2.025, 9.934, 0.494], [8.615, 8.87, 1.561], [1.267, 6.263, 1.114], [10.194, 0.138, 9.415], [3.901, 13.605, 6.753], [9.981, 11.233, 6.738], [2.498, 9.841, 6.722], [7.952, 7.366, 5.302], [11.482, 9.199, 4.122], [4.582, 6.726, 0.576], [7.324, 9.557, 12.135], [13.335, 12.057, 5.346], [12.999, 9.155, 7.717], [9.997, 6.944, 12.404], [7.63, 4.421, 7.782], [4.45, 8.077, 3.663], [13.298, 3.492, 2.949], [2.768, 0.602, 10.761], [2.189, 1.611, 3.843], [0.785, 8.616, 3.643], [12.921, 5.067, 12.81], [5.615, 1.8, 2.587], [11.046, 2.585, 7.312], [10.511, 0.305, 4.612], [9.226, 1.399, 1.112], [11.243, 5.906, 2.063], [13.85, 3.132, 10.412], [0.231, 0.659, 7.611], [7.894, 13.329, 12.032], [5.266, 2.177, 12.942], [4.663, 6.923, 7.426], [6.287, 1.12, 9.535], [5.537, 10.541, 0.638], [3.871, 3.145, 7.561], [12.573, 11.729, 9.5], [4.686, 11.491, 9.561], [9.109, 3.172, 11.651], [12.462, 5.939, 5.488], [1.552, 2.33, 13.958], [7.205, 12.622, 3.305], [6.397, 5.479, 11.357], [11.632, 0.302, 12.854], [7.283, 1.089, 5.941], [11.301, 5.911, 9.207], [1.086, 6.274, 8.697], [0.437, 12.007, 12.516], [9.06, 3.939, 4.052], [3.046, 11.897, 3.679], [10.679, 10.863, 12.235], [13.579, 13.829, 1.995], [7.558, 4.766, 0.823], [3.302, 13.736, 0.441], [6.236, 10.431, 6.041], [2.642, 4.685, 11.63], [10.533, 11.927, 2.064], [13.385, 8.485, 11.397], [5.419, 4.592, 4.374], [3.84, 8.379, 11.516], [12.53, 8.897, 0.527], [1.976, 5.354, 4.82], [9.046, 8.605, 9.065]]}}, "run_times": ["melt and quench on a learned NEP in LAMMPS, and an anneal on PET-MAD-S 1.6, 6 runs (100 atoms): 710 to 750 s each on 4 vCPUs (Intel Xeon).", "r²SCAN+rVV10 relaxation in VASP, 6 runs (100 atoms): 349 to 3,459 s each on 16 vCPUs (AMD EPYC, Intel Xeon).", "r²SCAN response to a field in VASP, 4 runs (100 atoms): 1,932 to 2,663 s each on 16 vCPUs (AMD EPYC).", "r²SCAN+rVV10 force constants in VASP, 4 runs (100 atoms): 472 to 861 s each on 16 vCPUs (AMD EPYC, Intel Xeon).", "r²SCAN+rVV10 elastic constants in VASP, 6 runs (100 atoms): 705 to 1,176 s each on 16 vCPUs (AMD EPYC, Intel Xeon).", "HSE06 levels in VASP, 4 runs (100 atoms): 139 to 193 s each on 16 vCPUs (AMD EPYC, Intel Xeon).", "r²SCAN optical spectrum in VASP, 4 runs (100 atoms): 333 to 849 s each on 16 vCPUs (AMD EPYC, Intel Xeon)."]}